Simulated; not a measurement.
{"series": "Core levels after adsorption of HfCl4 on α-Al₂O₃(1-102)", "what_changes": "how the surface is ended", "about": "These values are gathered from the members' own records, and the series may have further members that aren't given here. A pair of members is compared in the methods that have both. The methods disagree on it if two put it in opposite orders, each by more than any stated margin, and it's otherwise too close to tell if one is within that margin. Signs are counted likewise. A percentage is null where the mean size is within the margin. Agreement between methods doesn't show that they're right.", "quantities": [{"quantity": "Hf 4f7/2 binding energy from the clean face's vacuum level, in eV", "methods_and_checks": ["Plane-wave PAW DFT in VASP 6.6.1, as the difference of total energies with and without a core hole, corrected on a surface for the hole's periodic images. Each functional takes the same structure, which r²SCAN+rVV10 in our DFT code relaxed, mostly from a learned potential's proposal. Each element's binding energies are tied to one measured line, so the functionals' agreement on their size shows little, and it's their changes between members that test them. The runs have a frozen core, and on our test molecules r²SCAN's 2p shifts of Al, Si, P and S were on average 6 to 7% larger than all-electron PySCF's, by up to 0.6 eV, and some metals' were off by as large a share or more. A small shift whose initial- and final-state parts nearly cancel can be off by a larger one. A member with unlike atoms of an element gives the sort that its note names. Unless the quantity names an element, that atom can be of another element from one member to the next, as the one that binds comes first. Outside metals each face has its own zero, its vacuum level, so a change of binding energy between faces includes that of their potentials, and spectra wouldn't show it as it stands. Members can differ in their site and coverage, and their own records have the known errors."], "members": [{"member": "bare α-Al₂O₃(1-102)", "note": "4f7/2 of Hf in HfCl4, bonded to 4 Cl, and to 2 O of the surface; its sort is unchecked against measurements", "r²SCAN": 22.39, "HSE06": 22.37, "PBEsol": 21.97}, {"member": "hydroxylated α-Al₂O₃(1-102), with 4.1 terminal OH and 4.1 bridging OH per nm²", "note": "4f7/2 of Hf in HfCl4, bonded to 4 Cl, and to 3 O of the surface; its own record has a doubt; its sort is unchecked against measurements", "r²SCAN": 22.07, "HSE06": 22.07, "PBEsol": 21.6}], "agreement": {"margin": 0.1, "all methods": {"on_each_member's_sign": {"agree": 2, "disagree": 0}, "on_each_pair's_order": {"agree": 1, "disagree": 0}}, "HSE06 against r²SCAN": {"on_each_member's_sign": {"agree": 2, "disagree": 0}, "on_each_pair's_order": {"agree": 1, "disagree": 0}, "mean_difference": -0.01, "mean_absolute_difference_as_percent_of_the_mean_size": 0.0, "mean_absolute_difference_in_changes_between_members_as_percent_of_their_mean_size": 6.2}, "PBEsol against r²SCAN": {"on_each_member's_sign": {"agree": 2, "disagree": 0}, "on_each_pair's_order": {"agree": 1, "disagree": 0}, "mean_difference": -0.445, "mean_absolute_difference_as_percent_of_the_mean_size": 2.0, "mean_absolute_difference_in_changes_between_members_as_percent_of_their_mean_size": 15.6}}}, {"quantity": "shift from free HfCl4's Hf bonded to 4 Cl, in eV", "methods_and_checks": ["Plane-wave PAW DFT in VASP 6.6.1, as the difference of total energies with and without a core hole, corrected on a surface for the hole's periodic images. Each functional takes the same structure, which r²SCAN+rVV10 in our DFT code relaxed, mostly from a learned potential's proposal. Each element's binding energies are tied to one measured line, so the functionals' agreement on their size shows little, and it's their changes between members that test them. The runs have a frozen core, and on our test molecules r²SCAN's 2p shifts of Al, Si, P and S were on average 6 to 7% larger than all-electron PySCF's, by up to 0.6 eV, and some metals' were off by as large a share or more. A small shift whose initial- and final-state parts nearly cancel can be off by a larger one. A member with unlike atoms of an element gives the sort that its note names. Unless the quantity names an element, that atom can be of another element from one member to the next, as the one that binds comes first. Outside metals each face has its own zero, its vacuum level, so a change of binding energy between faces includes that of their potentials, and spectra wouldn't show it as it stands. Members can differ in their site and coverage, and their own records have the known errors."], "members": [{"member": "bare α-Al₂O₃(1-102)", "note": "4f7/2 of Hf in HfCl4, bonded to 4 Cl, and to 2 O of the surface; counted from free HfCl4's Hf bonded to 4 Cl; its sort is unchecked against measurements", "r²SCAN": -1.88, "HSE06": -1.9, "PBEsol": -1.91}, {"member": "hydroxylated α-Al₂O₃(1-102), with 4.1 terminal OH and 4.1 bridging OH per nm²", "note": "4f7/2 of Hf in HfCl4, bonded to 4 Cl, and to 3 O of the surface; counted from free HfCl4's Hf bonded to 4 Cl; its own record has a doubt; its sort is unchecked against measurements", "r²SCAN": -2.2, "HSE06": -2.2, "PBEsol": -2.28}], "agreement": {"margin": 0.1, "all methods": {"on_each_member's_sign": {"agree": 2, "disagree": 0}, "on_each_pair's_order": {"agree": 1, "disagree": 0}}, "HSE06 against r²SCAN": {"on_each_member's_sign": {"agree": 2, "disagree": 0}, "on_each_pair's_order": {"agree": 1, "disagree": 0}, "mean_difference": -0.01, "mean_absolute_difference_as_percent_of_the_mean_size": 0.5, "mean_absolute_difference_in_changes_between_members_as_percent_of_their_mean_size": 6.2}, "PBEsol against r²SCAN": {"on_each_member's_sign": {"agree": 2, "disagree": 0}, "on_each_pair's_order": {"agree": 1, "disagree": 0}, "mean_difference": -0.055, "mean_absolute_difference_as_percent_of_the_mean_size": 2.7, "mean_absolute_difference_in_changes_between_members_as_percent_of_their_mean_size": 15.6}}}, {"quantity": "Cl 2p3/2 binding energy from the clean face's vacuum level, in eV", "methods_and_checks": ["Plane-wave PAW DFT in VASP 6.6.1, as the difference of total energies with and without a core hole, corrected on a surface for the hole's periodic images. Each functional takes the same structure, which r²SCAN+rVV10 in our DFT code relaxed, mostly from a learned potential's proposal. Each element's binding energies are tied to one measured line, so the functionals' agreement on their size shows little, and it's their changes between members that test them. The runs have a frozen core, and on our test molecules r²SCAN's 2p shifts of Al, Si, P and S were on average 6 to 7% larger than all-electron PySCF's, by up to 0.6 eV, and some metals' were off by as large a share or more. A small shift whose initial- and final-state parts nearly cancel can be off by a larger one. A member with unlike atoms of an element gives the sort that its note names. Unless the quantity names an element, that atom can be of another element from one member to the next, as the one that binds comes first. Outside metals each face has its own zero, its vacuum level, so a change of binding energy between faces includes that of their potentials, and spectra wouldn't show it as it stands. Members can differ in their site and coverage, and their own records have the known errors."], "members": [{"member": "bare α-Al₂O₃(1-102)", "note": "2p3/2 of Cl in HfCl4, bonded to Hf, and to Al of the surface; its sort is unchecked against measurements", "r²SCAN": 204.37, "HSE06": 204.35, "PBEsol": 204.39}, {"member": "hydroxylated α-Al₂O₃(1-102), with 4.1 terminal OH and 4.1 bridging OH per nm²", "note": "2p3/2 of Cl in HfCl4, bonded to Hf, and to Al of the surface; its own record has a doubt; its sort is unchecked against measurements", "r²SCAN": 203.64, "HSE06": 203.64, "PBEsol": 203.65}], "agreement": {"margin": 0.1, "all methods": {"on_each_member's_sign": {"agree": 2, "disagree": 0}, "on_each_pair's_order": {"agree": 1, "disagree": 0}}, "HSE06 against r²SCAN": {"on_each_member's_sign": {"agree": 2, "disagree": 0}, "on_each_pair's_order": {"agree": 1, "disagree": 0}, "mean_difference": -0.01, "mean_absolute_difference_as_percent_of_the_mean_size": 0.0, "mean_absolute_difference_in_changes_between_members_as_percent_of_their_mean_size": 2.7}, "PBEsol against r²SCAN": {"on_each_member's_sign": {"agree": 2, "disagree": 0}, "on_each_pair's_order": {"agree": 1, "disagree": 0}, "mean_difference": 0.015, "mean_absolute_difference_as_percent_of_the_mean_size": 0.0, "mean_absolute_difference_in_changes_between_members_as_percent_of_their_mean_size": 1.4}}}, {"quantity": "shift from free HfCl4's Cl bonded to Hf, in eV", "methods_and_checks": ["Plane-wave PAW DFT in VASP 6.6.1, as the difference of total energies with and without a core hole, corrected on a surface for the hole's periodic images. Each functional takes the same structure, which r²SCAN+rVV10 in our DFT code relaxed, mostly from a learned potential's proposal. Each element's binding energies are tied to one measured line, so the functionals' agreement on their size shows little, and it's their changes between members that test them. The runs have a frozen core, and on our test molecules r²SCAN's 2p shifts of Al, Si, P and S were on average 6 to 7% larger than all-electron PySCF's, by up to 0.6 eV, and some metals' were off by as large a share or more. A small shift whose initial- and final-state parts nearly cancel can be off by a larger one. A member with unlike atoms of an element gives the sort that its note names. Unless the quantity names an element, that atom can be of another element from one member to the next, as the one that binds comes first. Outside metals each face has its own zero, its vacuum level, so a change of binding energy between faces includes that of their potentials, and spectra wouldn't show it as it stands. Members can differ in their site and coverage, and their own records have the known errors."], "members": [{"member": "bare α-Al₂O₃(1-102)", "note": "2p3/2 of Cl in HfCl4, bonded to Hf, and to Al of the surface; counted from free HfCl4's Cl bonded to Hf; its sort is unchecked against measurements", "r²SCAN": -1.76, "HSE06": -1.8, "PBEsol": -1.75}, {"member": "hydroxylated α-Al₂O₃(1-102), with 4.1 terminal OH and 4.1 bridging OH per nm²", "note": "2p3/2 of Cl in HfCl4, bonded to Hf, and to Al of the surface; counted from free HfCl4's Cl bonded to Hf; its own record has a doubt; its sort is unchecked against measurements", "r²SCAN": -2.49, "HSE06": -2.51, "PBEsol": -2.49}], "agreement": {"margin": 0.1, "all methods": {"on_each_member's_sign": {"agree": 2, "disagree": 0}, "on_each_pair's_order": {"agree": 1, "disagree": 0}}, "HSE06 against r²SCAN": {"on_each_member's_sign": {"agree": 2, "disagree": 0}, "on_each_pair's_order": {"agree": 1, "disagree": 0}, "mean_difference": -0.03, "mean_absolute_difference_as_percent_of_the_mean_size": 1.4, "mean_absolute_difference_in_changes_between_members_as_percent_of_their_mean_size": 2.7}, "PBEsol against r²SCAN": {"on_each_member's_sign": {"agree": 2, "disagree": 0}, "on_each_pair's_order": {"agree": 1, "disagree": 0}, "mean_difference": 0.005, "mean_absolute_difference_as_percent_of_the_mean_size": 0.2, "mean_absolute_difference_in_changes_between_members_as_percent_of_their_mean_size": 1.4}}}, {"quantity": "shift from the substrate's own line, of a surface atom that the species has changed, in eV", "methods_and_checks": ["Plane-wave PAW DFT in VASP 6.6.1, as the difference of total energies with and without a core hole, corrected on a surface for the hole's periodic images. Each functional takes the same structure, which r²SCAN+rVV10 in our DFT code relaxed, mostly from a learned potential's proposal. Each element's binding energies are tied to one measured line, so the functionals' agreement on their size shows little, and it's their changes between members that test them. The runs have a frozen core, and on our test molecules r²SCAN's 2p shifts of Al, Si, P and S were on average 6 to 7% larger than all-electron PySCF's, by up to 0.6 eV, and some metals' were off by as large a share or more. A small shift whose initial- and final-state parts nearly cancel can be off by a larger one. A member with unlike atoms of an element gives the sort that its note names. Unless the quantity names an element, that atom can be of another element from one member to the next, as the one that binds comes first. Outside metals each face has its own zero, its vacuum level, so a change of binding energy between faces includes that of their potentials, and spectra wouldn't show it as it stands. Members can differ in their site and coverage, and their own records have the known errors."], "members": [{"member": "bare α-Al₂O₃(1-102)", "note": "2p3/2 of surface Al bonded to 5 O, and to Cl of the species; the mean of 2 at 0.06 and 1 at 0.46 in r²SCAN; its sort is unchecked against measurements", "r²SCAN": 0.19, "HSE06": 0.23, "PBEsol": 0.17}, {"member": "hydroxylated α-Al₂O₃(1-102), with 4.1 terminal OH and 4.1 bridging OH per nm²", "note": "2p3/2 of surface Al bonded to 5 O, and to Cl of the species; its own record has a doubt; its sort is unchecked against measurements", "r²SCAN": 0.07, "HSE06": 0.09, "PBEsol": 0.06}], "agreement": {"margin": 0.1, "all methods": {"on_each_member's_sign": {"agree": 1, "disagree": 0, "too_close_to_tell": 1}, "on_each_pair's_order": {"agree": 1, "disagree": 0}}, "HSE06 against r²SCAN": {"on_each_member's_sign": {"agree": 1, "disagree": 0, "too_close_to_tell": 1}, "on_each_pair's_order": {"agree": 1, "disagree": 0}, "mean_difference": 0.03, "mean_absolute_difference_as_percent_of_the_mean_size": 23.1, "mean_absolute_difference_in_changes_between_members_as_percent_of_their_mean_size": 16.7}, "PBEsol against r²SCAN": {"on_each_member's_sign": {"agree": 1, "disagree": 0, "too_close_to_tell": 1}, "on_each_pair's_order": {"agree": 1, "disagree": 0}, "mean_difference": -0.015, "mean_absolute_difference_as_percent_of_the_mean_size": 11.5, "mean_absolute_difference_in_changes_between_members_as_percent_of_their_mean_size": 8.3}}}]}